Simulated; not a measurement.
{"formula": "BaBPO5", "space_group": "P3_121", "property": "vacancy", "of": {"defect": "Ba vacancy", "charge": 0}, "method": {"name": "r²SCAN supercell, relaxed in a fixed cell", "program": "dft", "known_error": "In 25 pure metals the vacancy's energy was 0.3 eV from the measured one on average and up to 1.1 eV off, and five vacancies other than O's in compounds with a gap were 0.2 to 1.1 eV too low; no alloy or metallic compound was checked, and of magnetic compounds only two oxides, whose O vacancies were 0.3 and 0.9 eV too high."}, "notes": ["It is in a supercell of 72 atoms that repeats every 10.0 Å.", "In the compound the chemical potential of Ba is at most its element's, and wherever it is lower, the vacancy costs less by as much.", "Only the neutral defect was calculated, though in a crystal with a gap a charged one may cost less.", "The remaining notes are on the crystal's structure and ground state.", "The gap in r²SCAN is typically 20 to 30% too narrow, by our tests."], "caution": "Some of these results are doubtful; see the notes after them.", "values": {"formation_energy_with_its_atom_put_in_its_element_eV": 11.63, "the_same_with_no_atom_moved_eV": 12.2, "element_as": "bcc Ba (space group Im-3m)", "change_of_net_moment_muB": null}, "structure": {"cell": {"a": 7.136, "c": 6.996}, "sites": [["Ba", "3a", 0.3939, 0, "1/3"], ["B", "3a", 0.9068, 0, "1/3"], ["P", "3b", 0.389, 0, "5/6"], ["O", "3b", 0.9596, 0, "5/6"], ["O", "6c", 0.1391, 0.3216, 0.0368], ["O", "6c", 0.1432, 0.5702, 0.2994]], "relaxed_in": "r²SCAN", "starting_structure": "a calculated one from the Materials Project"}, "ground_state": {"method": "r²SCAN", "program": "dft", "energy_above_hull_meV_per_atom": 0, "magnetic_order": "none"}, "notes_on_the_results": {"notes": ["Relaxing moves the nearest atoms: 10 O by between 0.09 Å inwards and 0.22 Å outwards.", "It has no moment. A state with 2.0 μB lies 0.08 eV lower in this cell. It was set aside, since it lies higher once each has its estimated correction for band filling. That estimate is rough for such a vacancy, so its moment is unsure. The crystal's gap in r²SCAN is 6.40 eV, and the vacancy leaves 2.0 holes in the valence band or near it. Electrons or holes crowd the band of so small a cell, and an estimate of that, 0.24 eV, has been taken off the energy. Even so, the vacancy's energy can lie 0.5 eV from a lone one's.", "Many real oxides, nitrides and halides trap a hole on one or two anions beside a cation's vacancy, and a functional without exact exchange tends to spread it. So such a vacancy's empty levels may lie much deeper in the gap, and nothing here shows that it is a shallow acceptor.", "A learned potential (PET-OMat) gave DFT its first guess, and found no other low minimum by pushing the atoms around this vacancy. Four further starting structures for DFT had a new bond between two of the vacancy's anions. Those gave no clearly lower form. Also relaxed: the same site from a starting structure with bonded anions, 0.93 eV higher (its largest move is O's 1.03 Å and its shortest new contact is O–O at 1.52 Å); the same site from a starting structure with bonded anions, 1.62 eV higher (its largest move is O's 1.27 Å and its shortest new contact is O–O at 1.45 Å); the same site from a starting structure with bonded anions, 1.64 eV higher (its largest move is O's 1.44 Å and its shortest new contact is O–O at 1.50 Å); the same site from a starting structure with bonded anions, 1.98 eV higher."]}, "run_times": {"this_property": ["The learned potential PET-OMat, relaxations of a supercell with a vacancy (71 atoms, 1 defect position): 92 s on 16 vCPUs (AMD EPYC).", "r²SCAN relaxation in a fixed cell, 7 runs (9 k-points): from 15 s (72 atoms, 6 steps) to 89 s (71 atoms, 18 steps) on 16 vCPUs, summing to 6.6 min.", "r²SCAN single point, 12 runs (71 atoms): from 16 s (9 k-points, spin-polarised) to 59 s (3×3×3 k-mesh) on 16 vCPUs, summing to 7.5 min.", "r²SCAN single point, 2 runs (24 atoms): 20 s (3×3×3 k-mesh) and 38 s (81 k-points) on 4 vCPUs (Intel Xeon).", "Together these used 4.2 vCPU-hours.", "Its runs, timed or not, include those on the perfect crystal, but not any shared ones behind its element's energy."]}}